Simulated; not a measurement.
{"formula": "NaCd4P3", "space_group": "R-3m", "property": "Seebeck coefficient against doping and temperature", "of": {"carriers": "holes"}, "method": {"name": "Boltzmann equation at a constant relaxation time, on r²SCAN's bands with spin–orbit coupling", "program": "The DFT code and BoltzTraP2 26.3.1", "known_error": "In our tests on 18 doped crystals with gaps under 1 eV in r²SCAN, it missed 76 measured coefficients by 24 μV/K in the median, and nine in ten by under 100. Our checks add no k-points between the lines that a note describes, so a value can occasionally be off by several times what they show, above all where many bands cross near an edge, as in a supercell."}, "notes": ["The undoped values hang on the gap, and the coefficient above all on the assumption that electrons and holes have the same relaxation time. At 300 K they hold only for a perfect crystal, since a real one's defects can outnumber so few carriers.", "Each mass is that of one parabolic band with as many holes and the same conductivity or Seebeck coefficient. Those are of the holes alone, and count the undoped crystal's own among them.", "The values without an axis are for grains of all orientations side by side.", "While one sign of carrier conducts, the coefficient depends on how the relaxation time changes with energy, and not on its length. The second set of values has scattering in proportion to the density of states, which in doped crystals missed measurements by more, nearly always falling short, and sometimes had the wrong sign.", "Doping only moves the Fermi level in the static crystal's bands, which is crude at 10²¹ per cm³. Phonon drag and polarons are left out, and whether the crystal can be so doped or so heated isn't calculated."], "caution": "Some of these results are doubtful; see the notes after them.", "structure": {"cell": {"a": 4.346, "c": 33.447}, "sites": [["Na", "3a", 0, 0, 0], ["Cd", "6c", 0, 0, 0.2005], ["Cd", "6c", 0, 0, 0.4018], ["P", "3b", 0, 0, 0.5], ["P", "6c", 0, 0, 0.278]], "relaxed_in": "r²SCAN", "starting_structure": "a calculated one from the Open Quantum Materials Database"}, "values": {"net_doping_per_cm3": [1e+18, 1e+19, 1e+20, 1e+21], "seebeck_coefficient_microvolt_per_K": {"300 K": [486, 294, 123, 37], "600 K": [247, 378, 194, 76], "900 K": [-131, 271, 248, 111]}, "seebeck_coefficient_with_scattering_by_density_of_states_microvolt_per_K": {"300 K": [387, 211, 83, -11], "600 K": [-357, 193, 139, 8], "900 K": [-222, -239, 136, 32]}, "seebeck_coefficient_by_axis_microvolt_per_K": {"a": {"300 K": [487, 296, 125, 33], "600 K": [249, 379, 195, 70], "900 K": [-137, 268, 246, 106]}, "c": {"300 K": [479, 284, 108, 77], "600 K": [234, 364, 183, 119], "900 K": [-74, 298, 260, 145]}}, "conductivity_over_relaxation_time_1e18_per_ohm_m_s": {"300 K": [0.048, 0.48, 4.8, 33], "600 K": [0.07, 0.46, 4.5, 33], "900 K": [0.48, 0.54, 4.1, 32]}, "conductivity_over_relaxation_time_by_axis_1e18_per_ohm_m_s": {"a": {"300 K": [0.063, 0.63, 6.4, 44], "600 K": [0.094, 0.61, 6.0, 43], "900 K": [0.65, 0.72, 5.5, 42]}, "c": {"300 K": [0.017, 0.17, 1.6, 11], "600 K": [0.023, 0.15, 1.4, 12], "900 K": [0.14, 0.17, 1.3, 12]}}, "undoped_seebeck_coefficient_microvolt_per_K": {"300 K": -490, "600 K": -241, "900 K": -178}, "undoped_seebeck_coefficient_with_scattering_by_density_of_states_microvolt_per_K": {"300 K": -628, "600 K": -307, "900 K": -207}, "undoped_seebeck_coefficient_by_axis_microvolt_per_K": {"a": {"300 K": -489, "600 K": -243, "900 K": -184}, "c": {"300 K": -499, "600 K": -224, "900 K": -122}}, "undoped_conductivity_over_relaxation_time_1e18_per_ohm_m_s": {"300 K": 0.00084, "600 K": 0.091, "900 K": 0.54}, "undoped_conductivity_over_relaxation_time_by_axis_1e18_per_ohm_m_s": {"a": {"300 K": 0.0011, "600 K": 0.12, "900 K": 0.73}, "c": {"300 K": 0.00033, "600 K": 0.031, "900 K": 0.15}}, "undoped_carriers_of_each_sign_per_cm3": {"300 K": 2100000000000000.0, "600 K": 2.9e+17, "900 K": 2.2e+18}, "fermi_level_below_the_valence_band_top_eV": {"300 K": [-0.07, 0.0, 0.09, 0.33], "600 K": [-0.2, -0.08, 0.06, 0.32], "900 K": [-0.29, -0.19, 0.0, 0.29]}, "conductivity_mass_in_electron_masses": {"300 K": [0.59, 0.59, 0.59, 0.86], "600 K": [0.62, 0.62, 0.63, 0.86], "900 K": [0.68, 0.68, 0.7, 0.88]}, "seebeck_mass_in_electron_masses": {"300 K": [0.95, 0.97, 1.0, 1.3], "600 K": [0.98, 0.98, 0.98, 1.3], "900 K": [1.0, 1.0, 1.0, 1.4]}, "highest_power_factor_over_relaxation_time_1e10_W_per_m_K2_s": {"300 K": 7.3, "600 K": 19, "900 K": 39}, "doping_at_that_power_factor_per_cm3": {"300 K": 8e+19, "600 K": 1e+21, "900 K": 1e+21}, "seebeck_coefficient_at_that_power_factor_microvolt_per_K": {"300 K": 136, "600 K": 76, "900 K": 111}, "with_a_coefficient_of_at_least_100_microvolt_per_K": {"highest_power_factor_over_relaxation_time_1e10_W_per_m_K2_s": {"600 K": 18}, "doping_at_that_power_factor_per_cm3": {"600 K": 2e+20}, "seebeck_coefficient_at_that_power_factor_microvolt_per_K": {"600 K": 149}}, "gap_of_these_bands_eV": 0.37}, "ground_state": {"method": "r²SCAN", "program": "dft", "energy_above_hull_meV_per_atom": 0, "magnetic_order": "none"}, "notes_on_the_results": {"notes": ["The undoped crystal's own electrons and holes change the coefficient by 10 μV/K or more up to 10¹⁸ per cm³ at 600 K and up to 10¹⁹ at 900 K, and the second set's often at heavier doping and lower temperature too. Those values, of which some even have their sign reversed, hang on the gap, and on giving electrons and holes the same relaxation time. r²SCAN usually makes a gap too narrow. HSE06 gives these bands a gap of 0.65 eV.", "The bands have a gap of 0.37 eV, against a gap of 0.39 eV without spin–orbit coupling.", "Within 0.3 eV of their top, the valence bands have maxima at Γ (one valley), at Γ (one valley, 0.03 eV lower), at the zone-boundary point k = (0, 0, 1.5) (one valley, 0.22 eV lower) and at the zone-boundary point k = (0, 0, 1.5) (one valley, 0.26 eV lower). Here k is in the reciprocal axes of the conventional cell. Valleys with a barrier of under 15 meV between them count as one. Where two bands cross, the interpolation can make the crossing look like a valley.", "The sums count the calculated bands' states within 1.2 eV of the band edges, with BoltzTraP2's limit on the Fermi function's argument (fd._FD_XMAX) set to 60. For the second set, our script finds the mean squared velocity at each energy in bins of 0.005 meV, on up to eight randomly shifted k-meshes.", "BoltzTraP2 interpolated the bands from 532 k-points that symmetry leaves distinct, and misses further points near the edges by about 1 meV. The crystal's lattice planes lie up to 11.1 Å apart, so each k-point near a band edge was put on a line of 16 across the zone, at right angles to those planes. As a check, the sums were repeated with lines of half as many, and with a Fourier series that is smoother from one line to the next, each time with other random shifts. That changes the given tables of Seebeck coefficients and conductivities by 2% or less, with a coefficient's size taken as at least 86 μV/K and at most 500.", "The highest power factor is sought among the dopings of 10¹⁷ to 10²¹ per cm³ that give the coefficient the carriers' own sign, and leave the Fermi level within 0.5 eV of the gap. At 600 and 900 K it is still rising at one of those limits. At 600 K its coefficient is under 100 μV/K in size, so the carriers' own conduction of heat would leave a poor thermoelectric.", "The remaining notes are on the crystal's structure and ground state.", "In r²SCAN, a gap as narrow as this crystal's is often half the real one, or less."]}, "run_times": {"this_property": ["r²SCAN+SOC single point with band energies, 4 runs (8 atoms, 98 k-points): from 8 s (bands at 17 k-points) to 11 s (bands at 75 k-points) on 16 vCPUs (AMD EPYC), summing to 37 s.", "r²SCAN+SOC single point with band energies, 2 runs (8 atoms, 98 k-points): 2.7 min (bands at 201 k-points) and 4.8 min (bands at 200 k-points) on 4 vCPUs (Intel Xeon).", "BoltzTraP2, band interpolation and Boltzmann transport, 3 runs (8 atoms, 10 bands): from 23 s to 41 s (both of those: 532 irreducible k-points) on 4 vCPUs (AMD EPYC), summing to 97 s.", "BoltzTraP2, band interpolation and search for valleys (8 atoms, 10 bands, 137 irreducible k-points): 12 s on 4 vCPUs (AMD EPYC).", "Together these used 47 vCPU-minutes."]}}